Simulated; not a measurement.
{"formula": "ZrPd3", "space_group": "Pm-3m", "property": "electric field gradients and quadrupole couplings", "method": {"name": "r²SCAN", "program": "our DFT code", "known_error": "In our tests on 74 crystals, 83 quadrupole couplings of various elements lay typically 10% from the measured ones, and within 25% four times in five, though small ones can be far off."}, "notes": ["The gradients are for atoms at rest. Vzz is the tensor's principal value of largest size. A coupling is the size of eQVzz/h, for the isotope's tabulated quadrupole moment Q (Stone, IAEA, INDC(NDS)-0833, 2021).", "The gradient at Pd is what is left of large parts that cancel. In our repeats of gradients over 0.3 × 10²¹ V/m² that passed our other checks, our DFT code's and VASP's sizes differed by over a quarter at 3 of 36 sites of Pd and 12 of 55 of Pt."], "values": {"sites": {"Zr": {"Vzz_1e21_V_per_m2": 0.0}, "Pd": {"Vzz_1e21_V_per_m2": -9.13, "asymmetry": 0.0, "Vzz_axis": "along ⟨100⟩", "isotope": "105Pd", "quadrupole_coupling_size_MHz": 146, "highest_NQR_line_MHz": 43.7}}}, "structure": {"cell": {"a": 3.998}, "sites": [["Zr", "1a", 0, 0, 0], ["Pd", "3c", 0, 0.5, 0.5]], "relaxed_in": "r²SCAN", "starting_structure": "a calculated one from the Materials Project"}, "ground_state": {"method": "r²SCAN", "program": "our DFT code", "energy_above_hull_meV_per_atom": 27, "magnetic_order": "none"}, "notes_on_the_results": {"notes": ["Among the atoms of Pd, Vzz lies along 3 different directions.", "By Löwdin's projections, Pd's d orbitals hold 9.28 electrons, and dxy + dx²−y² − (dxz + dyz)/2 − dz² is −0.06, with z along the axis of Vzz. These counts move charge from anions to cations, so they compare only between sites with like neighbours, and to about 0.03 electron. A positive imbalance makes Vzz more positive, but uneven p orbitals, which aren't counted, often outweigh it.", "The remaining notes are on the crystal's structure and ground state.", "The crystal lies 27 meV per atom above another structure of this formula, a measured one (COD 1523504) in space group P6_3/mmc."]}, "run_times": {"this_property": ["Our DFT code, r²SCAN single point with electric field gradients, 2 runs (4 atoms): 14 s (6,912 k-points) and 26 s (16,384 k-points) on 4 vCPUs (Intel Xeon).", "Our DFT code, r²SCAN single point (4 atoms, 3,456 k-points): 16 s on 4 vCPUs (Intel Xeon).", "Together these used 3.7 vCPU-minutes."]}}